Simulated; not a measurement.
{"formula": "PtS2", "space_group": "R-3m", "property": "vacancy", "of": {"defect": "S vacancy", "charge": 0}, "method": {"name": "r²SCAN+rVV10 supercell, relaxed in a fixed cell", "program": "dft", "known_error": "In 25 pure metals the vacancy's energy was 0.3 eV from the measured one on average and up to 1.1 eV off, and five vacancies other than O's in compounds with a gap were 0.2 to 1.1 eV too low; no alloy or metallic compound was checked, and of magnetic compounds only two oxides, whose O vacancies were 0.3 and 0.9 eV too high."}, "notes": ["It is in a supercell of 75 atoms that repeats every 11.9 Å.", "In the compound the chemical potential of S is at most its element's, and wherever it is lower, the vacancy costs less by as much.", "Only the neutral defect was calculated, though in a crystal with a gap a charged one may cost less.", "The values leave out spin–orbit coupling.", "The remaining notes are on the crystal's structure and ground state.", "The gap in r²SCAN+rVV10 is typically 20 to 30% too narrow, by our tests."], "structure": {"cell": {"a": 3.523, "c": 18.561}, "sites": [["Pt", "3a", 0, 0, 0], ["S", "6c", 0, 0, 0.4005]], "relaxed_in": "r²SCAN+rVV10", "starting_structure": "a calculated one from the Alexandria database"}, "values": {"formation_energy_with_its_atom_put_in_its_element_eV": 2.08, "the_same_with_no_atom_moved_eV": 2.24, "element_as": "orthorhombic S₈ (space group Fddd)", "change_of_net_moment_muB": 0.0}, "ground_state": {"method": "r²SCAN+rVV10", "program": "dft", "energy_above_hull_meV_per_atom": 38, "magnetic_order": "none"}, "notes_on_the_results": {"notes": ["Relaxing moves the nearest atoms: 3 Pt by 0.03 Å inwards.", "The crystal's gap in r²SCAN+rVV10 is 1.49 eV, and the vacancy leaves no level deep in it, and no free electrons or holes. Its empty levels lie down to about 0.2 eV under the conduction band, and its filled levels lie up to about 0.3 eV above the valence band, so any electrons that it frees lie there or lower.", "A learned potential (PET-OMat) gave DFT its first guess, and found no other low minimum by pushing the atoms around this vacancy.", "The remaining notes are on the crystal's structure and ground state.", "The crystal lies 38 meV per atom above another structure of this formula, a measured one (COD 1541044) in space group P-3m1."]}, "run_times": {"this_property": ["The learned potential PET-OMat, relaxations of a supercell with a vacancy (74 atoms, 1 defect position): 47 s on 16 vCPUs (AMD EPYC).", "r²SCAN+rVV10 relaxation in a fixed cell, 2 runs (4 k-points): 21 s (74 atoms, 5 steps) and 28 s (75 atoms, 4 steps) on 16 vCPUs (Intel Xeon).", "r²SCAN+rVV10 single point, 4 runs (74 atoms): from 14 s (4 k-points, spin-polarised) to 61 s (3×3×3 k-mesh) on 16 vCPUs, summing to 1.8 min.", "r²SCAN+rVV10 single point, 2 runs (3 atoms): 6 s (100 k-points) and 8 s (675 k-points) on 4 vCPUs (Intel Xeon).", "Together these used 56 vCPU-minutes.", "Its runs, timed or not, include those on the perfect crystal, but not any shared ones behind its element's energy."]}}